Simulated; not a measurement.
{"formula": "BaCaV2O7", "space_group": "Pnma", "property": "Bader charges", "method": {"name": "r²SCAN, with Bader's analysis of the density", "program": "our DFT code", "known_error": "In our tests on over 100 crystals, our DFT code's and VASP's mean charges of an element differed by 0.01 e in the median, and by about 0.3 e at most, in perchlorates, where our DFT code's match a calculation with all the electrons."}, "notes": ["Sites are numbered by element in the order of the structure's list, and are given only where an element's atoms differ by 0.05 e or more.", "A Bader charge is not an oxidation state: in a salt it's usually smaller, and in an alloy it also counts how the atoms share the space.", "Our own script averages the atoms' charges, and gives any maximum of the density on a bond between two like atoms of a non-metal or metalloid to those atoms.", "The remaining notes are on the crystal's structure and ground state.", "In our tests on thirteen oxides of pentavalent V, the gap in r²SCAN was from 13% narrower than the measured one to 30% wider, and more often wider."], "structure": {"cell": {"a": 15.481, "b": 5.786, "c": 7.418}, "sites": [["Ba", "4c", 0.2131, 0.25, 0.1376], ["Ca", "4c", 0.4463, 0.25, 0.3854], ["V", "4c", 0.1436, 0.25, 0.6615], ["V", "4c", 0.441, 0.25, 0.8051], ["O", "4c", 0.0369, 0.25, 0.559], ["O", "4c", 0.2237, 0.25, 0.5135], ["O", "4c", 0.3522, 0.25, 0.9261], ["O", "8d", 0.0587, 0.5197, 0.1596], ["O", "8d", 0.1545, 0.0164, 0.7969]], "relaxed_in": "r²SCAN", "starting_structure": "a calculated one from the Materials Project"}, "values": {"mean_charges_e": {"Ba": 1.69, "Ca": 1.64, "V": 2.24, "O": -1.12}, "charges_of_unlike_sites_e": {"O1": -1.14, "O2": -1.04, "O3": -1.02, "O4": -1.18, "O5": -1.13}, "mean_basin_volumes_Å3": {"Ba": 24.2, "Ca": 12.4, "V": 7.5, "O": 16.4}}, "ground_state": {"method": "r²SCAN", "program": "our DFT code", "energy_above_hull_meV_per_atom": 0, "magnetic_order": "none"}, "run_times": {"this_property": ["Our DFT code, r²SCAN single point with Bader charges (44 atoms, 60 k-points): 26 s on 16 vCPUs (AMD EPYC)."]}}